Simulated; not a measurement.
{"formula": "Ag5SbS4", "space_group": "Cmc2_1", "property": "relaxed structure and ground state", "method": {"name": "B3LYP", "program": "dft", "in_general": "The crystal is relaxed with density functional theory in a plane-wave PAW code, using B3LYP, a hybrid functional that was fitted to molecules, with a fifth of exact exchange, with spin. DFT starts from a learned potential's guess (PET-MAD or PET-OMat) where that lies near the starting structure, and from the starting structure too where the guess goes far. A few collinear magnetic orders are tried wherever a moment survives, and the relaxation keeps the starting symmetry unless such an order lowers it. All this is at 0 K, for perfectly ordered crystals, without zero-point energy, spin–orbit coupling, a Hubbard U or long-range dispersion forces. Here r²SCAN relaxes each crystal first and searches its magnetic orders. B3LYP then relaxes it again on a coarser k-mesh, and its energy is corrected to the usual mesh by the change that r²SCAN shows between the two. In HSE06, where we tested it, that leaves an error of about 2 meV per atom in an insulator, and up to 20 in a metal. Where both functionals give a crystal no moments and a gap of over 0.15 eV, and r²SCAN shows that the coarser mesh displaces its structure, that is corrected in the same way."}, "values": {"volume_Å3_per_atom": 25.8, "density_g_per_cm3": 5.08, "band_gap_eV": 2.12, "least_direct_gap_eV": 2.14, "magnetic_order": "none"}, "structure": {"cell": {"a": 7.654, "b": 13.285, "c": 10.149}, "sites": [["Ag", "4a", 0, 0.1376, 0], ["Ag", "8b", 0.2227, 0.0983, 0.3504], ["Ag", "8b", 0.2108, 0.4143, 0.168], ["Sb", "4a", 0, 0.339, 0.5117], ["S", "4a", 0, -0.0246, 0.6927], ["S", "4a", 0, 0.4704, 0.982], ["S", "8b", 0.2402, 0.2953, 0.3657]], "relaxed_in": "B3LYP", "starting_structure": "a measured one from the Crystallography Open Database", "before_relaxation": {"space_group": "Cmc2_1", "cell": {"a": 7.833, "b": 12.458, "c": 8.527}, "sites": [["Ag", "4a", 0, 0.1451, 0], ["Ag", "8b", 0.1861, 0.0648, 0.3393], ["Ag", "8b", 0.1856, 0.3769, 0.1554], ["Sb", "4a", 0, 0.3309, 0.5687], ["S", "4a", 0, 0.0276, 0.6461], ["S", "4a", 0, 0.4858, 0.964], ["S", "8b", 0.2294, 0.267, 0.4008]]}}, "measured": ["Measured at an unlisted temperature: a = 7.833 Å, b = 12.458 Å and c = 8.527 Å (Leitl et al., Mineralogical Magazine, 2009; COD 9013429). The relaxed volume is 24.0% larger. In the measured cell, the relaxed fractional coordinates put the farthest atom 0.77 Å from its measured place. One Ag atom's 4 nearest S in the measured crystal lie at a mean of 2.68 Å, and in the relaxed one the same atoms lie at a mean of 3.00 Å. Either the calculation or the measurement may be at fault, since published coordinates are often much less sure than the cell."], "notes_on_the_results": {"notes": ["Relaxed Ag₅SbS₄: space group Cmc2_1, 20 atoms in the primitive cell, 25.80 Å³ per atom, 5.08 g/cm³", "Neighbours: Ag1 has 3 S (1 at 2.47 and 2 at 2.57 Å) [distorted AgS₃ trigonal plane]. Ag2 has 3 S (1 at 2.54, 1 at 2.62 and 1 at 2.67 Å) and 2 Ag at 3.11 and 3.27 Å [AgS₃ trigonal plane]. Ag3 has 3 S (1 at 2.56, 1 at 2.59 and 1 at 2.67 Å) and 3 Ag (1 at 3.11, 1 at 3.23 and 1 at 3.27 Å) [distorted AgS₃ trigonal plane]. Sb has 3 S (2 at 2.43 and 1 at 2.55 Å) [SbS₃ trigonal pyramid]. S1 has 5 Ag (1 at 2.47, 2 at 2.54 and 2 at 2.67 Å). S2 has 1 Sb at 2.55 Å and 4 Ag (2 at 2.59 and 2 at 2.67 Å). S3 has 1 Sb at 2.43 Å and 3 Ag (1 at 2.56, 1 at 2.57 and 1 at 2.62 Å). The shortest Ag–Sb distance is 3.84 Å.", "Elemental Sb couldn't be calculated in B3LYP, so there is no formation energy.", "Magnetism: no moments.", "r²SCAN had relaxed the crystal to 21.25 Å³ per atom.", "Band gap (B3LYP): 2.12 eV, indirect, from a point near k = (0, 0.25, 0) to Γ. At their nearest, the two edges' k-points lie 0.12 Å⁻¹ apart. The least direct gap is 2.14 eV, at Γ. On this structure r²SCAN's gap is 1.16 eV, and its least direct gap is 1.17 eV. Here k is in the reciprocal axes of the conventional cell."]}, "run_times": {"this_calculation": ["r²SCAN single point, 3 runs (20 atoms): from 25 s (16 k-points) to 47 s (96 k-points) on 4 vCPUs, summing to 1.7 min.", "r²SCAN single point (20 atoms, 128 k-points): 62 s on 16 vCPUs (AMD EPYC).", "r²SCAN relaxation (20 atoms, 3×3×3 k-mesh, 7 steps): 16 s on 16 vCPUs (AMD EPYC).", "B3LYP relaxation, 2 runs (20 atoms): 99 s (16 k-points, 2 steps) and 4.2 min (3×3×3 k-mesh, 9 steps) on 16 vCPUs (AMD EPYC).", "r²SCAN single point with band energies (20 atoms, 3×3×3 k-mesh, bands at 38 k-points): 31 s on 16 vCPUs (AMD EPYC).", "r²SCAN single point with band energies (20 atoms, 3×3×3 k-mesh, bands at 11 k-points): 55 s on 4 vCPUs (Intel Xeon).", "B3LYP single point with band energies (20 atoms, 36 k-points, bands at 1 k-point): 1.7 min on 32 vCPUs (Intel Xeon).", "Together these used 3.1 vCPU-hours."]}}